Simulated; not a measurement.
{"formula": "Ba2SrIn2", "space_group": "C2/m", "property": "plasma frequency and Fermi velocity", "method": {"name": "r²SCAN", "program": "The DFT code and BoltzTraP2 26.3.1", "known_error": "In our tests on 28 metals, its plasma frequencies missed the measured ones by 13% in the median and were mostly too high, most of all in the magnets Fe and FeSn, at 1.7 and 2.6 times the measured."}, "notes": ["BoltzTraP2 interpolated the bands from 1145 irreducible k-points. The sums over the Fermi surface are at 300 K, without spin–orbit coupling. The plasma frequency is Drude's, unscreened. All electrons are taken to have one mean free path λ, which isn't calculated. Correlations that make electrons heavier are left out."], "values": {"plasma_frequency_eV": 2.01, "rms_fermi_velocity_1e5_m_per_s": 3.18, "resistivity_times_mean_free_path_1e-16_ohm_m2": 41.2, "lowest_plasma_frequency_eV": 1.68, "highest_plasma_frequency_eV": 2.5, "resistivity_times_mean_free_path_along_best_axis_1e-16_ohm_m2": 27.3, "resistivity_times_mean_free_path_along_worst_axis_1e-16_ohm_m2": 56.7}, "structure": {"cell": {"a": 10.49, "b": 6.089, "c": 13.225, "beta": 108.45}, "sites": [["Ba", "4i", 0.1211, 0, 0.4033], ["Ba", "4i", 0.2744, 0, 0.7559], ["Sr", "4i", 0.3341, 0, 0.0976], ["In", "4i", -0.0001, 0, 0.1103], ["In", "4i", 0.4455, 0, 0.3853]], "relaxed_in": "r²SCAN", "starting_structure": "a calculated one from the Alexandria database"}, "ground_state": {"method": "r²SCAN", "program": "dft", "energy_above_hull_meV_per_atom": 21, "magnetic_order": "none"}, "notes_on_the_results": {"notes": ["The plasma frequency is 2.50 eV at 4° from c, 1.76 at 4° from the normal to the bc plane and 1.68 along b, with a root mean square of 2.01. On their own k-mesh, these sums have 0.62 states per eV and atom at the Fermi level.", "The resistivity times λ is 27.3 × 10⁻¹⁶ Ω m² at 3° from c, 53.9 at 3° from the normal to the bc plane and 56.7 along b, with a harmonic mean of 41.2."]}, "run_times": {"this_property": ["r²SCAN single point with band energies, 7 runs (10 atoms, 120 k-points): from 14 s (bands at 57 k-points) to 52 s (bands at 1,145 k-points) on 16 vCPUs, summing to 3.7 min.", "BoltzTraP2, band interpolation and Boltzmann transport, 4 runs (10 atoms, 7 bands): from 2 s (148 irreducible k-points) to 8 s (1,145 irreducible k-points) on 4 vCPUs (AMD EPYC), summing to 16 s.", "Together these used 61 vCPU-minutes."]}}